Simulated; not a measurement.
{"series": "A metal's adatom takes a ligand from the terrace and desorbs (the metal and its face: Ni on Ni(111); the element that it takes: I; its other ligands, which are O atoms: 0; the atoms of that element on the cell's terrace: 1)", "what_changes": "the atoms of that element that it already has", "about": "These values are gathered from the members' own records, and the series may have further members that aren't given here. A pair of members is compared in the methods that have both. The methods disagree on it if two put it in opposite orders, each by more than any stated margin, and it's otherwise too close to tell if one is within that margin. Signs are counted likewise. A percentage is null where the mean size is within the margin. Agreement between methods doesn't show that they're right.", "quantities": [{"quantity": "the barrier to the ligand's uptake, from the lowest earlier minimum, in eV", "methods_and_checks": ["Plane-wave PAW DFT on slabs in the DFT code, with no zero-point terms. A learned potential proposed the structures, r²SCAN+rVV10 converged them, and any other method is a single point on those. This sort of step hasn't been checked against measurements. In a related check of 14 measured bonds of H, O, Cl and I atoms to metals, r²SCAN+rVV10 overbound by a mean 12% (28% in the four with a halogen), where RPBE erred by 5%. The methods' agreement is therefore also counted without them. Each member's path starts from just one arrangement. So a difference of several tenths of an eV, or as much as a barrier itself, may only reflect the side from which the ligand comes, or a missed path."], "members": [{"member": "0", "note": "Its own record lists a doubt.", "r²SCAN+rVV10": 0.11, "rev-vdW-DF2": 0.11, "RPBE": 0.12}, {"member": "1", "note": "Its own record lists a doubt.", "r²SCAN+rVV10": 0.13, "rev-vdW-DF2": 0.13, "RPBE": 0.12}], "agreement": {"margin": 0.03, "rev-vdW-DF2 against r²SCAN+rVV10": {"on_each_member's_sign": {"agree": 2, "disagree": 0}, "on_each_pair's_order": {"agree": 0, "disagree": 0, "too_close_to_tell": 1}, "mean_difference": 0.0, "mean_absolute_difference_as_percent_of_the_mean_size": 0.0, "mean_absolute_difference_in_changes_between_members_as_percent_of_their_mean_size": null}, "RPBE against r²SCAN+rVV10": {"on_each_member's_sign": {"agree": 2, "disagree": 0}, "on_each_pair's_order": {"agree": 0, "disagree": 0, "too_close_to_tell": 1}, "mean_difference": 0.0, "mean_absolute_difference_as_percent_of_the_mean_size": 8.3, "mean_absolute_difference_in_changes_between_members_as_percent_of_their_mean_size": null}}}, {"quantity": "the reaction energy of the ligand's uptake, to the lowest adsorbed product found, in eV", "methods_and_checks": ["Plane-wave PAW DFT on slabs in the DFT code, with no zero-point terms. A learned potential proposed the structures, r²SCAN+rVV10 converged them, and any other method is a single point on those. This sort of step hasn't been checked against measurements. In a related check of 14 measured bonds of H, O, Cl and I atoms to metals, r²SCAN+rVV10 overbound by a mean 12% (28% in the four with a halogen), where RPBE erred by 5%. The methods' agreement is therefore also counted without them."], "members": [{"member": "0", "note": "Its own record lists a doubt.", "r²SCAN+rVV10": -0.05, "rev-vdW-DF2": -0.11, "RPBE": -0.12}, {"member": "1", "note": "Its own record lists a doubt.", "r²SCAN+rVV10": -0.19, "rev-vdW-DF2": -0.3, "RPBE": -0.27}], "agreement": {"margin": 0.03, "rev-vdW-DF2 against r²SCAN+rVV10": {"on_each_member's_sign": {"agree": 2, "disagree": 0}, "on_each_pair's_order": {"agree": 1, "disagree": 0}, "mean_difference": -0.085, "mean_absolute_difference_as_percent_of_the_mean_size": 70.8, "mean_absolute_difference_in_changes_between_members_as_percent_of_their_mean_size": 35.7}, "RPBE against r²SCAN+rVV10": {"on_each_member's_sign": {"agree": 2, "disagree": 0}, "on_each_pair's_order": {"agree": 1, "disagree": 0}, "mean_difference": -0.075, "mean_absolute_difference_as_percent_of_the_mean_size": 62.5, "mean_absolute_difference_in_changes_between_members_as_percent_of_their_mean_size": 7.1}}}, {"quantity": "the desorption energy of the lowest adsorbed product found, in eV", "methods_and_checks": ["Plane-wave PAW DFT on slabs in the DFT code, with no zero-point terms. A learned potential proposed the structures, r²SCAN+rVV10 converged them, and any other method is a single point on those. This sort of step hasn't been checked against measurements. In a related check of 14 measured bonds of H, O, Cl and I atoms to metals, r²SCAN+rVV10 overbound by a mean 12% (28% in the four with a halogen), where RPBE erred by 5%. The methods' agreement is therefore also counted without them."], "members": [{"member": "0", "note": "Its own record lists a doubt.", "r²SCAN+rVV10": 3.9, "rev-vdW-DF2": 3.76, "RPBE": 2.66}, {"member": "1", "note": "Its own record lists a doubt.", "r²SCAN+rVV10": 4.16, "rev-vdW-DF2": 4.08, "RPBE": 2.43}], "agreement": {"margin": 0.03, "all methods but RPBE": {"on_each_member's_sign": {"agree": 2, "disagree": 0}, "on_each_pair's_order": {"agree": 1, "disagree": 0}}, "all methods": {"on_each_member's_sign": {"agree": 2, "disagree": 0}, "on_each_pair's_order": {"agree": 0, "disagree": 1}}, "rev-vdW-DF2 against r²SCAN+rVV10": {"on_each_member's_sign": {"agree": 2, "disagree": 0}, "on_each_pair's_order": {"agree": 1, "disagree": 0}, "mean_difference": -0.11, "mean_absolute_difference_as_percent_of_the_mean_size": 2.7, "mean_absolute_difference_in_changes_between_members_as_percent_of_their_mean_size": 23.1}, "RPBE against r²SCAN+rVV10": {"on_each_member's_sign": {"agree": 2, "disagree": 0}, "on_each_pair's_order": {"agree": 0, "disagree": 1}, "mean_difference": -1.48, "mean_absolute_difference_as_percent_of_the_mean_size": 36.8, "mean_absolute_difference_in_changes_between_members_as_percent_of_their_mean_size": 188.5}}}, {"quantity": "the reaction energy, to the product in the gas, in eV", "methods_and_checks": ["Plane-wave PAW DFT on slabs in the DFT code, with no zero-point terms. A learned potential proposed the structures, r²SCAN+rVV10 converged them, and any other method is a single point on those. This sort of step hasn't been checked against measurements. In a related check of 14 measured bonds of H, O, Cl and I atoms to metals, r²SCAN+rVV10 overbound by a mean 12% (28% in the four with a halogen), where RPBE erred by 5%. The methods' agreement is therefore also counted without them."], "members": [{"member": "0", "note": "Its own record lists a doubt.", "r²SCAN+rVV10": 3.85, "rev-vdW-DF2": 3.65, "RPBE": 2.54}, {"member": "1", "note": "Its own record lists a doubt.", "r²SCAN+rVV10": 3.97, "rev-vdW-DF2": 3.79, "RPBE": 2.16}], "agreement": {"margin": 0.03, "all methods but RPBE": {"on_each_member's_sign": {"agree": 2, "disagree": 0}, "on_each_pair's_order": {"agree": 1, "disagree": 0}}, "all methods": {"on_each_member's_sign": {"agree": 2, "disagree": 0}, "on_each_pair's_order": {"agree": 0, "disagree": 1}}, "rev-vdW-DF2 against r²SCAN+rVV10": {"on_each_member's_sign": {"agree": 2, "disagree": 0}, "on_each_pair's_order": {"agree": 1, "disagree": 0}, "mean_difference": -0.19, "mean_absolute_difference_as_percent_of_the_mean_size": 4.9, "mean_absolute_difference_in_changes_between_members_as_percent_of_their_mean_size": 16.7}, "RPBE against r²SCAN+rVV10": {"on_each_member's_sign": {"agree": 2, "disagree": 0}, "on_each_pair's_order": {"agree": 0, "disagree": 1}, "mean_difference": -1.56, "mean_absolute_difference_as_percent_of_the_mean_size": 39.9, "mean_absolute_difference_in_changes_between_members_as_percent_of_their_mean_size": 416.7}}}]}